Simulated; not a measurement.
{"formula": "Cu2GeS3", "space_group": "Imm2", "property": "vacancy", "of": {"defect": "Ge vacancy", "ends_as": "Cu on Ge's site beside a vacancy of Cu", "charge": 0}, "method": {"name": "r²SCAN supercell, relaxed in a fixed cell", "program": "dft", "known_error": "In 25 pure metals the vacancy's energy was 0.3 eV from the measured one on average and up to 1.1 eV off; no alloy or metallic compound was checked, and of magnetic compounds only two oxides, whose O vacancies were 0.3 and 0.9 eV too high."}, "notes": ["It is in a supercell of 54 atoms that repeats every 11.1 Å.", "The remaining notes are on the crystal's structure and ground state.", "r²SCAN puts Cu's and Ag's filled d levels too high, so such a compound's gap is typically 0.6 to 1.1 eV too narrow, and can close."], "caution": "Some of these results are doubtful; see the notes after them.", "values": {"formation_energy_with_its_atom_put_in_its_element_eV": 1.07, "the_same_with_no_atom_moved_eV": 2.48, "element_as": "Ge (space group Fd-3m)", "change_of_net_moment_muB": 0.0}, "structure": {"cell": {"a": 3.748, "b": 11.105, "c": 5.277}, "sites": [["Cu", "4d", 0, 0.3334, 0], ["Ge", "2a", 0, 0, 0.0304], ["S", "2b", 0, 0.5, 0.2591], ["S", "4d", 0, 0.1678, 0.2562]], "relaxed_in": "r²SCAN", "starting_structure": "a calculated one from the Materials Project"}, "ground_state": {"method": "r²SCAN", "program": "dft", "energy_above_hull_meV_per_atom": 11, "magnetic_order": "none"}, "notes_on_the_results": {"notes": ["Relaxing moves the nearest atoms: 4 S by 0.01 Å inwards on average. One Cu atom moves into the empty site and leaves its own, so the defect is an antisite beside a vacancy of Cu. The distances that shorten by 0.4 Å or more, to under 3.6 Å, are 1 Cu–S from 5.76 to 2.24 Å, 1 Cu–S from 4.41 to 2.24 Å and 1 Cu–S from 4.40 to 2.34 Å.", "The defect shifts the Fermi level of so small a cell, so the energy can lie 0.5 eV above a lone defect's.", "A learned potential (PET-OMat) gave DFT its first guess. It also pushed the atoms around this vacancy to look for other minima, and the lowest that it reached in that way led DFT to a higher form. The potential also relaxed nearby atoms of other elements into the empty site. Only its lowest result was a further starting structure for DFT, with one Cu moved in from 3.8 Å away. That led to the lowest form. No run began with a new bond between the anions around the site that the Cu left, which might lower the form with the moved Cu. A form with the site still empty could persist behind a barrier, which wasn't calculated. Such a search can miss a still lower form. Also relaxed: the same site from its first guess, 0.76 eV higher (its largest move is Cu's 0.16 Å); the same site from a pushed guess, 1.24 eV higher (its largest move is S's 0.79 Å and its shortest new contact is S–S at 2.14 Å). Part of that comparison is only on the relaxation's coarser k-points.", "The crystal lies above a mixture that has elemental Ge, so Ge's chemical potential in it may be above the element's, which would raise the energy by as much."]}, "run_times": {"this_property": ["The learned potential PET-OMat, relaxations of a supercell with a vacancy (53 atoms, 1 defect position): 37 s on 16 vCPUs (Intel Xeon).", "r²SCAN relaxation in a fixed cell, 4 runs (16 k-points): from 29 s (53 atoms, 5 steps) to 73 s (53 atoms, 4 steps) on 16 vCPUs, summing to 3.2 min.", "r²SCAN single point, 7 runs (53 atoms): from 20 s (16 k-points) to 3.0 min (144 k-points) on 16 vCPUs, summing to 8.4 min.", "r²SCAN single point, 4 runs: from 7 s (6 atoms, 144 k-points) to 10 min (53 atoms, 16 k-points, spin-polarised) on 4 vCPUs, summing to 20 min.", "Together these used 4.6 vCPU-hours.", "Its runs, timed or not, include those on the perfect crystal, but not any shared ones behind its element's energy.", "Besides those, the learned potential PET-OMat, relaxations with an atom of another element moved into the empty site: 6 min on 16 vCPUs (AMD EPYC), for 64 vacancies at once."]}}